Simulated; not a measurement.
{"formula": "Lu(OH)2Cl", "space_group": "P2_1/m", "property": "electric field gradients and quadrupole couplings", "method": {"name": "r²SCAN+rVV10", "program": "dft", "known_error": "In our tests on 74 crystals, 83 quadrupole couplings of various elements lay typically 10% from the measured ones, and within 25% four times in five, though small ones can be far off."}, "notes": ["The gradients are for atoms at rest. Vzz is the tensor's principal value of largest size. A coupling is the size of eQVzz/h, for the isotope's tabulated quadrupole moment Q (Stone, IAEA, INDC(NDS)-0833, 2021). A site's number counts its element's sites in the structure's order.", "Spin–orbit coupling is left out, which can move the gradients at and beside Lu. In our tests it moved some heavy elements' by next to nothing, and Bi's in Bi₂Se₃ by over half.", "Our tests had no ²H. Where water or a CH₃, NH₃ or NH₄ group turns, a measured coupling is an average, and can be far smaller.", "The remaining notes are on the crystal's structure and ground state.", "The gap in r²SCAN+rVV10 is typically 20 to 30% too narrow, by our tests."], "structure": {"cell": {"a": 6.13, "b": 3.493, "c": 6.518, "beta": 104.91}, "sites": [["Lu", "2e", 0.2203, 0.25, 0.3927], ["O", "2e", 0.0437, 0.25, 0.6603], ["O", "2e", 0.6053, 0.25, 0.4069], ["H", "2e", 0.133, 0.25, 0.8064], ["H", "2e", 0.6269, 0.25, 0.2648], ["Cl", "2e", 0.7267, 0.25, 0.9238]], "relaxed_in": "r²SCAN+rVV10", "starting_structure": "a measured one from the Crystallography Open Database"}, "values": {"sites": {"Lu": {"Vzz_1e21_V_per_m2": 16.0, "asymmetry": 0.04, "isotope": "175Lu", "quadrupole_coupling_size_MHz": 1348, "highest_NQR_line_MHz": 289}, "O1": {"Vzz_1e21_V_per_m2": 11.2, "asymmetry": 0.0, "isotope": "17O", "quadrupole_coupling_size_MHz": 6.91, "highest_NQR_line_MHz": 2.07}, "O2": {"Vzz_1e21_V_per_m2": 11.5, "asymmetry": 0.02, "isotope": "17O", "quadrupole_coupling_size_MHz": 7.1, "highest_NQR_line_MHz": 2.13}, "H1": {"Vzz_1e21_V_per_m2": 4.1, "asymmetry": 0.01, "isotope": "2H", "quadrupole_coupling_size_MHz": 0.283, "highest_NQR_line_MHz": 0.213}, "H2": {"Vzz_1e21_V_per_m2": 4.11, "asymmetry": 0.0, "isotope": "2H", "quadrupole_coupling_size_MHz": 0.284, "highest_NQR_line_MHz": 0.213}, "Cl": {"Vzz_1e21_V_per_m2": -5.5, "asymmetry": 0.52, "Vzz_axis": "at 75° to the line to its nearest atom, an H", "isotope": "35Cl", "quadrupole_coupling_size_MHz": 10.9, "highest_NQR_line_MHz": 5.66}}}, "ground_state": {"method": "r²SCAN+rVV10", "program": "dft", "energy_above_hull_meV_per_atom": 0, "magnetic_order": "none"}, "notes_on_the_results": {"notes": ["By Löwdin's projections, Cl's p orbital along the axis of Vzz holds 1.90 electrons, and the two across it 1.81 each on average. These counts move charge from anions to cations, so they compare only between sites with like neighbours, and to about 0.03 electron. In our tests an imbalance of under 0.2 electron followed the gradient poorly."]}, "run_times": {"this_property": ["r²SCAN+rVV10 single point with electric field gradients (12 atoms, 294 k-points): 7 s on 16 vCPUs (AMD EPYC).", "r²SCAN+rVV10 single point (12 atoms, 294 k-points): 9 s on 16 vCPUs (AMD EPYC).", "Together these used 4.3 vCPU-minutes."]}}